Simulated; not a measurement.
{"formula": "Rh2MnAl", "space_group": "Fm-3m", "property": "magnetic ground state among collinear orders", "method": {"name": "r²SCAN", "program": "dft", "known_error": "On metals of V to Ni other than oxides and halides in our tests, it told rightly whether a magnet has a net moment or is an antiferromagnet in 82 of 96, made strong magnets' net moments 14% too large on average, and gave moments to 13 of 22 that have no magnetic order."}, "notes": ["The moments are spins alone, and a site's is that within a sphere whose radius is about 0.4 of its atom's shortest bond.", "r²SCAN can give a metal moments that are too large, or that the real one lacks, and can choose the wrong order."], "caution": "Some of these results are doubtful; see the notes after them.", "structure": {"cell": {"a": 6.013}, "sites": [["Rh", "8c", 0.25, 0.25, 0.25], ["Mn", "4a", 0, 0, 0], ["Al", "4b", 0.5, 0.5, 0.5]], "relaxed_in": "r²SCAN", "starting_structure": "a calculated one from the Materials Project"}, "values": {"magnetic_order": "antiferromagnetic", "kind_of_order_is_decided_in_this_method": true, "net_moment_μB_per_formula_unit": 0.0, "site_moments_μB": {"Rh": [0.13, -0.13], "Mn": [3.88, -3.88]}, "list_of_orders": [{"order": "the ground state's order (spins opposed in half of the Mn–Mn pairs at 4.25 Å and all at 6.01 Å)", "energy_meV_per_magnetic_atom": -19.1}, {"order": "parallel spins", "energy_meV_per_magnetic_atom": 0}, {"order": "spins opposed in 2/3 of the Mn–Mn pairs at 4.25 Å and none at 6.01 Å", "energy_meV_per_magnetic_atom": 39}, {"order": "spins opposed in 2/3 of the Mn–Mn pairs at 4.25 Å and 1/3 at 6.01 Å", "energy_meV_per_magnetic_atom": 41}]}, "ground_state": {"method": "r²SCAN", "program": "dft", "energy_above_hull_meV_per_atom": 0}, "notes_on_the_results": {"notes": ["By their coarse meshes of k-points, the list's energies can be several meV off.", "Spins are opposed in half of the Mn–Mn pairs at 4.25 Å and in all at 6.01 Å. The spins form alternating (111) layers, 3.5 Å apart.", "This is the lowest state found from five collinear starts. The list's distances and energies, per Mn, are from rougher runs with fewer k-points, on the structure relaxed from parallel spins. With the two compared states relaxed and with the full k-points, this state lies 20 meV per Mn below parallel spins."]}}